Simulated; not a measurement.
{"formula": "KCu2CrCl8", "space_group": "P-1", "property": "effective masses", "method": {"name": "r²SCAN+U+rVV10 without spin–orbit coupling or phonons, as the bare bands' conductivity masses, averaged over each edge's carriers at 300 K", "program": "The DFT code and BoltzTraP2 26.3.1"}, "notes": ["A carrier's mass is the harmonic mean over directions.", "The distance to the next band is the least at one k-point, among the states within 0.1 eV of the edge.", "The moments are held in their order, which a real crystal may have lost at 300 K. Another order, even of nearly the same energy, can halve or double a heavy mass.", "Values are capped at 50 mₑ. A heavier mass is only rough, and the interpolation's noise can make it far too light.", "These masses can depend strongly on the U, and with the same U two codes differed by a quarter in one of our tests. Real carriers in such a crystal may hop as small polarons, which are left out.", "The remaining notes are on the crystal's structure and ground state.", "r²SCAN binds monovalent Cu in halides too weakly against divalent Cu and the metal, by 0.3 to 0.5 eV for each Cu atom in our tests against measurement. So it makes the real CuCl, CuBr and CuI unstable, and halides with less Cu too stable.", "r²SCAN+U+rVV10 can choose the wrong magnetic order, or give one to a crystal that really has none."], "caution": "Some of these results are doubtful; see the notes after them.", "values": {"electron_mass_mₑ": 13, "electron_masses_by_direction_mₑ": {"along [10−1]": 4.5, "at 11° from the normal to the ac plane": "over 50", "at 22° from [101]": "over 50"}, "electron_density_of_states_mass_mₑ": 15, "effective_density_of_conduction_states_at_300_K_per_cm3": 1.5e+21, "distance_to_the_next_conduction_band_of_its_spin_eV": 0.02, "hole_mass_mₑ": 4.5, "hole_masses_by_direction_mₑ": {"along a": 1.6, "at 19° from c": "over 50", "at 17° from the normal to the ac plane": "over 50"}, "hole_density_of_states_mass_mₑ": 7.1, "effective_density_of_valence_states_at_300_K_per_cm3": 4.7e+20, "distance_to_the_next_valence_band_of_its_spin_eV": 0.03}, "structure": {"cell": {"a": 5.873, "b": 6.389, "c": 8.233, "alpha": 71.1, "beta": 80.47, "gamma": 85.5}, "sites": [["K", "1a", 0, 0, 0], ["Cu", "2i", 0.4319, 0.4934, 0.2082], ["Cr", "1g", 0, 0.5, 0.5], ["Cl", "2i", 0.1404, 0.4946, 0.7552], ["Cl", "2i", 0.2761, 0.2298, 0.4564], ["Cl", "2i", 0.2727, 0.7594, 0.3271], ["Cl", "2i", 0.4944, 0.7583, 0.939]], "relaxed_in": "r²SCAN+U+rVV10 (U = 1 eV on Cr)", "starting_structure": "a calculated one from the Alexandria database"}, "ground_state": {"method": "r²SCAN+U+rVV10", "program": "dft", "energy_above_hull_meV_per_atom": 36, "magnetic_order": "antiferromagnetic", "kind_of_order_is_decided_in_this_method": false}, "notes_on_the_results": {"notes": ["Electrons: 4.50 mₑ along [10−1], 240 at 11° from the normal to the ac plane and over 800 at 22° from [101], with a harmonic mean of 13.2. Their density-of-states mass, with all bands and valleys, is 15.4 mₑ. At the edge's own wavevector, the next band of its spin lies 0.30 eV higher. Among the states within 0.1 eV of the edge, that vertical distance falls to about 0.02 eV.", "Holes: 1.56 mₑ along a, 55 at 19° from c and 220 at 17° from the normal to the ac plane, with a harmonic mean of 4.52. Their density-of-states mass, with all bands and valleys, is 7.08 mₑ. At the edge's own wavevector, the next band of its spin lies 0.10 eV lower. Among the states within 0.1 eV of the edge, that vertical distance falls to about 0.03 eV.", "The gap of these bands, 0.92 eV, is well under HSE06's, 2.74, but HSE06 can overstate the gaps of such compounds, so either may be the nearer.", "The magnetic cell is twice as large as the crystal's primitive cell. That folds the bands, so the next band can be the same one, brought from another wavevector.", "The remaining notes are on the crystal's structure and ground state.", "The magnetic order is undecided, since the lowest states are too close to rank with confidence.", "The crystal has moments on Cu, which has no U, and in our tests on such compounds the gap in r²SCAN+U+rVV10 was typically a third of HSE06's."], "on_the_method": {"known_error": "We have no test on magnets or on bands as narrow as its electrons' and holes', whose masses depend strongly on the functional and the U, and whose real carriers often hop as small polarons."}}, "run_times": {"this_property": ["r²SCAN+U+rVV10 single point with band energies, 7 runs (24 atoms, 84 k-points, spin-polarised): from 56 s (bands at 2 k-points) to 3.1 min (bands at 266 k-points) on 16 vCPUs, summing to 13 min.", "BoltzTraP2, band interpolation and Boltzmann transport (24 atoms, 16 bands, 574 irreducible k-points): 48 s on 4 vCPUs (AMD EPYC).", "Together these used 3.6 vCPU-hours."]}}